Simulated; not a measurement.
{"formula": "ThMn2Si2", "space_group": "I4/mmm", "property": "relaxed structure and formation energy", "method": {"name": "r²SCAN", "program": "our DFT code", "known_error": "On magnetic metals in our tests, it missed measured formation enthalpies by 0.08 eV per atom and volumes by 2% on average. Its competing phases and elements may have used one too. Put on one zero, their energies agreed within 0.13 meV per atom in nine of ten, but about one magnetic run in fifty ended in another state."}, "notes": ["A learned potential took the relaxation's first steps, and DFT finished it. No distortion of lower symmetry was looked for, except any that an order of spins or orbitals brings, so the crystal may be unstable against one.", "The values with spin–orbit coupling rest on a further run, with no atom moved and the spins started along c. All the others leave it out. In our tests on ThN and ThTe, the coupling raised the formation energy by 0.01 eV per atom in our DFT code, but by 0.06 and 0.03 in VASP.", "The hull is built from a list of measured and predicted phases of these elements, in the same method. Most of those were relaxed by a learned potential and then loosely by DFT, which in a few left the potential's cell as it was.", "In our tests the cohesive energies of 22 transition metals missed by 0.4 eV per atom on average, and a compound carries its elements' errors in proportion.", "In our tests the cohesive energies of Th to Cm missed by up to 1 eV per atom.", "The states at the Fermi level are averaged over about 0.1 eV.", "The formation energy is relative to fcc Th, antiferromagnetic δ-Mn (lower in r²SCAN than its usual form) and diamond Si.", "Our list of phases has no other structure of this formula, so none was compared.", "Thorium has no stable isotope, so this crystal is radioactive.", "r²SCAN can give a metal moments that are too large, or that the real one lacks, and can choose the wrong order.", "r²SCAN's large moments on Mn made several metals' volumes over 5% too large in our tests."], "caution": "Some of these results are doubtful; see the notes after them.", "values": {"formation_energy_eV_per_atom": -0.637, "energy_above_hull_meV_per_atom": 0, "cohesive_energy_eV_per_atom": 4.98, "band_gap_eV": 0.0, "states_at_fermi_level_per_eV_per_atom": 0.36, "unenhanced_sommerfeld_coefficient_mJ_per_K2_per_mol_of_atoms": 0.85, "density_g_per_cm3": 7.49, "volume_Å3_per_atom": 17.65, "magnetic_order": "antiferromagnetic", "kind_of_order_is_decided_in_this_method": true, "net_moment_μB_per_formula_unit": 0.0, "formation_energy_with_spin_orbit_eV_per_atom": -0.64, "band_gap_with_spin_orbit_eV": 0.0, "states_at_fermi_level_with_spin_orbit_per_eV_per_atom": 0.36, "dimensions_of_bonding": 3, "is_polar": false, "nearest_neighbours_Å": {"Mn–Si": 2.48, "Th–Si": 3.13}, "neighbours": {"Th": "8 Si at 3.13 Å and 8 Mn at 3.36 Å", "Mn": "4 Si at 2.48 Å, 4 Mn at 2.87 Å and 4 Th at 3.36 Å", "Si": "4 Mn at 2.48 Å, 1 Si at 2.49 Å and 4 Th at 3.13 Å"}, "lowest_mixture_of_other_formulas": [{"formula": "Th2MnSi3", "space_group": "P6/mmm", "share_of_atoms": 0.45, "formation_energy_eV_per_atom": -0.695, "structure_is_by_analogy": true}, {"formula": "ThMn4Si2", "space_group": "Cmmm", "share_of_atoms": 0.35, "formation_energy_eV_per_atom": -0.412, "structure_is_from": "Alexandria"}, {"formula": "Mn5Si3", "space_group": "P6_3/mcm", "share_of_atoms": 0.2, "formation_energy_eV_per_atom": -0.378, "structure_is_from": "the Materials Project"}], "energy_above_that_mixture_meV_per_atom": -104}, "measured": ["Measured at an unlisted temperature: a = 3.998 Å and c = 10.445 Å (Physica Status Solidi, Sectio A: Applied Research 27, 333, 1975; COD 1537717). The relaxed volume is 5.8% larger. In the measured cell, the relaxed fractional coordinates put every atom within 0.06 Å of its measured place.", "Measured: volume 16.97 Å³/atom (diffraction).", "Measured: volume 16.70 Å³/atom (diffraction)."], "structure": {"cell": {"a": 4.065, "c": 10.685}, "sites": [["Th", "2a", 0, 0, 0], ["Mn", "4d", 0, 0.5, 0.25], ["Si", "4e", 0, 0, 0.3836]], "relaxed_in": "r²SCAN", "before_relaxation": {"source": "a measured one from the Crystallography Open Database", "space_group": "I4/mmm", "cell": {"a": 3.998, "c": 10.445}, "sites": [["Th", "2a", 0, 0, 0], ["Mn", "4d", 0, 0.5, 0.25], ["Si", "4e", 0, 0, 0.3786]]}}, "notes_on_the_results": {"notes": ["Its volume ends 6% larger than in the measured structure from which it began, which is beyond the usual error.", "The relaxed crystal is itself among the listed phases, one from the Materials Project, and the Materials Project or the COD lists a sample in its space group."]}, "run_times": {"relaxation_and_ground_state": ["Our DFT code, r²SCAN single point, 26 runs: from 5 s (5 atoms, 512 k-points, spin-polarised, light settings) to 41 s (10 atoms, 588 k-points, spin-polarised) on 4 vCPUs, summing to 6.7 min.", "Our DFT code, r²SCAN relaxation, 6 runs (spin-polarised): from 11 s (5 atoms, 972 k-points, 4 steps) to 2.0 min (10 atoms, 256 k-points, 6 steps) on 4 vCPUs, summing to 4.3 min.", "Our DFT code, r²SCAN single point with band energies (10 atoms, 588 k-points, bands at 126 k-points, spin-polarised): 92 s on 4 vCPUs (Intel Xeon Platinum 8259CL).", "Our DFT code, r²SCAN single point with density of states (10 atoms, 147 k-points, 1,176-point k-mesh for the density of states, spin-polarised): 27 s on 4 vCPUs (Intel Xeon 6975P-C).", "Our DFT code, r²SCAN+SOC single point with density of states (10 atoms, 147 k-points, 1,176-point k-mesh for the density of states): 5.8 min on 4 vCPUs (Intel Xeon 6975P-C).", "Together these used 75 vCPU-minutes."]}}